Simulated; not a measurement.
{"formula": "EuBi2O4Cl", "space_group": "P4/mmm", "property": "magnetic ground state among collinear orders", "method": {"name": "r²SCAN", "program": "dft", "known_error": "On compounds whose moments are Eu's in our tests, it told rightly whether a magnet has a net moment or is an antiferromagnet in 40 of 65, gave a net moment to 25 of the 51 antiferromagnets, and gave moments to all 6 that have no magnetic order. Its competing phases and elements may have used one too. Put on one zero, their energies agreed within 0.13 meV per atom in nine of ten, but about one magnetic run in fifty ended in another state."}, "notes": ["The moments are spins alone, and a site's is that within a sphere whose radius is about 0.4 of its atom's shortest bond.", "The values with spin–orbit coupling rest on a further run, with no atom moved and the spins started along c. All the others leave it out.", "r²SCAN puts Eu's filled 4f levels too high, which narrows the gap of a compound of divalent Eu or closes it, and its volume can be 5% too small. It also binds trivalent Eu too weakly, by about 0.6 eV for each Eu atom beyond its usual error, in our test against measurement.", "The ground state's two gaps alone don't show whether spin–orbit coupling has inverted the bands.", "Beside the open 4f shell of trivalent Ce, Eu or Yb, the gap in r²SCAN usually opens at the 4f levels, and was 4 to 8 times too narrow in our tests on five oxides."], "caution": "Some of these results are doubtful; see the notes after them.", "structure": {"cell": {"a": 3.891, "c": 9.032}, "sites": [["Eu", "1a", 0, 0, 0], ["Bi", "2h", 0.5, 0.5, 0.2794], ["O", "4i", 0, 0.5, 0.1583], ["Cl", "1b", 0, 0, 0.5]], "relaxed_in": "r²SCAN", "starting_structure": "a measured one from the Crystallography Open Database"}, "values": {"magnetic_order": "antiferromagnetic", "kind_of_order_is_decided_in_this_method": true, "net_moment_μB_per_formula_unit": 0.0, "site_moments_μB": {"Eu": [6.0, -6.0], "O": [0.03, -0.03, 0.0]}, "with_spin_orbit": {"sizes_of_spin_moments_μB": {"Eu": 5.97}}, "without_it_on_the_same_k_points": {"sizes_of_spin_moments_μB": {"Eu": 6.0}}, "list_of_orders": [{"order": "the ground state's order (spins opposed in half of the Eu–Eu pairs at 3.89 Å and all at 9.03 Å)", "energy_meV_per_magnetic_atom": -3.4}, {"order": "spins opposed in half of the Eu–Eu pairs at 3.89 Å and none at 9.03 Å", "energy_meV_per_magnetic_atom": -3.4}, {"order": "spins opposed in all of the Eu–Eu pairs at 3.89 Å and all at 9.03 Å", "energy_meV_per_magnetic_atom": -3.3}, {"order": "spins opposed in all of the Eu–Eu pairs at 3.89 Å and none at 9.03 Å", "energy_meV_per_magnetic_atom": -3.2}, {"order": "parallel spins", "energy_meV_per_magnetic_atom": 0}]}, "ground_state": {"method": "r²SCAN", "program": "dft", "energy_above_hull_meV_per_atom": 0}, "notes_on_the_results": {"notes": ["By their coarse meshes of k-points, the list's energies can be several meV off.", "Its Eu has a moment of about 6 μB, which marks it as trivalent, or nearly so. The real trivalent ion has no moment in its ground state, since its orbital moment, which is left out here, cancels its spin. r²SCAN also puts its one empty majority-spin 4f level at or just above the Fermi level, which closes any real gap or makes it far too narrow.", "Spins are opposed in half of the Eu–Eu pairs at 3.89 Å and in all at 5.50 Å. The spins form alternating (101) layers, 3.6 Å apart.", "This is the lowest state found from six collinear starts. The list's distances and energies, per Eu, are from rougher runs with fewer k-points, on the structure relaxed from parallel spins. With the full k-points, and relaxed only where that promised a gain, this state lies 3.4 meV per Eu below parallel spins. Relaxing this order promised next to no gain, so its structure is the one to which the parallel start relaxed. The list leaves out further states, from 0.0 up."]}}